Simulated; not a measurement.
{"formula": "C16H13Cl2FN2OS", "space_group": "P-1", "property": "relaxed structure and formation energy", "method": {"name": "r²SCAN+rVV10", "program": "dft", "known_error": "On molecular and organic crystals with hydrogen in our tests, none with a Hubbard U, it put 14 formation energies 0.1 eV per atom below their measured enthalpies, and made volumes 5% too small, on average. Its competing phases and elements may have used any of our builds. Put on one zero, their energies agreed within 0.13 meV per atom in nine of ten, but about one magnetic run in fifty ended in another state."}, "notes": ["The hull is built from a list of measured and predicted phases of these elements, in the same method. Most of those were relaxed by a learned potential and then loosely by DFT, which in a few left the potential's cell as it was.", "The formation energy leaves out zero-point energy, which matters with so much hydrogen.", "The cohesive energy is relative to free atoms, and not to free molecules.", "An organic compound can lie far above the hull and still keep, since its bonds change only over high barriers.", "The groups are judged by their atoms' distances, and leave out bonds to metals.", "A label such as C1 counts that element's sites, in the structure's order.", "Our list of phases has no other structure of this formula, so none was compared.", "In a crystal of molecules, the gap in r²SCAN+rVV10 was typically 35 to 45% narrower than by G₀W₀ in our tests."], "structure": {"cell": {"a": 6.893, "b": 8.699, "c": 13.801, "alpha": 103.03, "beta": 101.29, "gamma": 99.25}, "sites": [["C", "2i", 0.0213, 0.367, 0.251], ["C", "2i", 0.0255, 0.6705, 0.1568], ["C", "2i", 0.1082, 0.2038, 0.3632], ["C", "2i", 0.1164, 0.3782, 0.364], ["C", "2i", 0.1667, 0.4301, 0.1945], ["C", "2i", 0.1738, 0.9694, 0.4249], ["C", "2i", 0.1758, 0.5644, 0.1573], ["C", "2i", 0.1924, 0.1378, 0.4465], ["C", "2i", 0.1946, 0.8775, 0.8818], ["C", "2i", 0.247, 0.8976, 0.4989], ["C", "2i", 0.2593, 0.0576, 0.915], ["C", "2i", 0.2895, 0.2271, 0.5476], ["C", "2i", 0.343, 0.5878, 0.1117], ["C", "2i", 0.3459, -0.0121, 0.5983], ["C", "2i", 0.3662, 0.154, 0.6223], ["C", "2i", 0.4551, 0.4719, 0.1137], ["H", "2i", 0.0693, 0.3431, 0.7896], ["H", "2i", 0.0288, 0.4323, 0.415], ["H", "2i", 0.0753, 0.3586, 0.9198], ["H", "2i", 0.1068, 0.5738, 0.7568], ["H", "2i", 0.1001, 0.8953, 0.3482], ["H", "2i", 0.1009, 0.7976, 0.1755], ["H", "2i", 0.1541, 0.1061, 0.9572], ["H", "2i", 0.257, 0.11, 0.8503], ["H", "2i", 0.2698, 0.4513, 0.3894], ["H", "2i", 0.3729, 0.6856, 0.0763], ["H", "2i", 0.4095, 0.0915, 0.9666], ["H", "2i", 0.4425, 0.2275, 0.699], ["H", "2i", 0.4138, 0.5427, 0.9164], ["O", "2i", 0.2558, 0.7884, 0.9329], ["N", "2i", 0.0088, 0.1047, 0.2762], ["N", "2i", 0.0561, 0.8096, 0.7901], ["S", "2i", 0.3583, 0.3322, 0.1708], ["Cl", "2i", 0.3203, 0.4353, 0.5886], ["Cl", "2i", 0.443, 0.8933, 0.6874], ["F", "2i", 0.223, 0.7363, 0.4751]], "relaxed_in": "r²SCAN+rVV10", "before_relaxation": {"source": "a measured one from the Crystallography Open Database", "space_group": "P-1", "cell": {"a": 7.224, "b": 8.864, "c": 14.052, "alpha": 100.79, "beta": 103.31, "gamma": 101}, "sites": [["C", "2i", 0.0216, 0.3696, 0.2484], ["C", "2i", 0.0455, 0.6637, 0.1527], ["C", "2i", 0.1042, 0.212, 0.364], ["C", "2i", 0.1162, 0.3829, 0.3606], ["C", "2i", 0.1646, 0.4275, 0.1915], ["C", "2i", 0.175, 0.9835, 0.4282], ["C", "2i", 0.1824, 0.5568, 0.1527], ["C", "2i", 0.1899, 0.1464, 0.4481], ["C", "2i", 0.1967, 0.8719, 0.8796], ["C", "2i", 0.2522, 0.914, 0.502], ["C", "2i", 0.2599, 0.0497, 0.9095], ["C", "2i", 0.2871, 0.2332, 0.5469], ["C", "2i", 0.3412, 0.5737, 0.109], ["C", "2i", 0.3507, 0.0009, 0.599], ["C", "2i", 0.3677, 0.1604, 0.621], ["C", "2i", 0.439, 0.4588, 0.1136], ["H", "2i", 0.0197, 0.347, 0.7957], ["H", "2i", 0.0434, 0.4307, 0.4028], ["H", "2i", 0.0502, 0.3646, 0.9118], ["H", "2i", 0.0833, 0.5743, 0.7585], ["H", "2i", 0.1113, 0.9211, 0.3636], ["H", "2i", 0.1184, 0.7715, 0.1656], ["H", "2i", 0.1779, 0.0901, 0.9476], ["H", "2i", 0.2482, 0.0898, 0.85], ["H", "2i", 0.2512, 0.4445, 0.382], ["H", "2i", 0.3751, 0.6569, 0.0797], ["H", "2i", 0.3939, 0.0827, 0.9498], ["H", "2i", 0.4334, 0.2211, 0.6859], ["H", "2i", 0.454, 0.547, 0.9119], ["O", "2i", 0.2572, 0.7879, 0.9328], ["N", "2i", 0.0012, 0.1131, 0.2802], ["N", "2i", 0.063, 0.8027, 0.7889], ["S", "2i", 0.3396, 0.3255, 0.1726], ["Cl", "2i", 0.313, 0.4355, 0.5859], ["Cl", "2i", 0.4531, 0.9082, 0.6879], ["F", "2i", 0.2322, 0.7555, 0.4792]]}}, "values": {"formation_energy_eV_per_atom": -0.124, "energy_above_hull_meV_per_atom": 318, "cohesive_energy_eV_per_atom": 4.92, "band_gap_eV": 2.53, "gap_is_direct": false, "least_direct_gap_eV": 2.55, "density_g_per_cm3": 1.6, "volume_Å3_per_atom": 10.73, "magnetic_order": "none", "covalent_groups_of_non_metals_per_formula_unit": {"C16H13Cl2FN2OS": 1}, "dimensions_of_bonding": 0, "is_polar": false, "nearest_neighbours_Å": {"C–H": 1.08, "C–O": 1.23, "C–N": 1.3, "C–F": 1.34, "N–N": 1.36, "C–C": 1.37, "C–S": 1.71, "C–Cl": 1.72}, "neighbours": {"C1": "1 H at 1.09 Å, 1 N at 1.48 Å and 2 C at 1.49 and 1.54 Å", "C2 and C11": "3 H at 1.09 to 1.10 Å and 1 C at 1.50 Å", "C3": "1 N at 1.30 Å and 2 C at 1.46 and 1.51 Å", "C4": "2 H at 1.09 Å (107° apart) and 2 C at 1.51 and 1.54 Å (C–C–C 103°)", "C5": "2 C at 1.38 and 1.49 Å (129° apart) and 1 S at 1.73 Å", "C6, C13 and C15": "1 H at 1.08 Å and 2 C at 1.37 to 1.43 Å (C–C–C 113 to 121°)", "C7 and C8": "3 C at 1.38 to 1.50 Å", "C9": "1 O at 1.23 Å, 1 N at 1.37 Å and 1 C at 1.50 Å", "C10": "1 F at 1.34 Å and 2 C at 1.37 and 1.39 Å", "C12 and C14": "2 C at 1.38 to 1.41 Å (119 to 122° apart) and 1 Cl at 1.72 to 1.74 Å", "C16": "1 H at 1.08 Å, 1 C at 1.37 Å and 1 S at 1.71 Å (C–C–S 111°)", "H1, H2, H3, H4, H5, H6, H7, H8, H9, H10, H11, H12 and H13": "1 C at 1.08 to 1.10 Å", "O": "1 C at 1.23 Å", "N1": "1 C at 1.30 Å and 1 N at 1.36 Å (C–N–N 109°)", "N2": "1 N at 1.36 Å and 2 C at 1.37 and 1.48 Å", "S": "2 C at 1.71 and 1.73 Å (92° apart)", "Cl1 and Cl2": "1 C at 1.72 to 1.74 Å", "F": "1 C at 1.34 Å"}, "lowest_mixture_of_other_formulas": [{"formula": "C", "share_of_atoms": 0.431}, {"formula": "NH4Cl", "space_group": "P-43m", "share_of_atoms": 0.333, "formation_energy_eV_per_atom": -0.706, "structure_is_from": "the Materials Project"}, {"formula": "(H3O)F", "space_group": "Pnma", "share_of_atoms": 0.139, "formation_energy_eV_per_atom": -1.363, "structure_is_from": "the Materials Project"}, {"formula": "CH4", "space_group": "I-43m", "share_of_atoms": 0.069, "formation_energy_eV_per_atom": -0.258, "structure_is_from": "the Materials Project"}, {"formula": "S", "share_of_atoms": 0.028}], "energy_above_that_mixture_meV_per_atom": 318}, "measured": ["Measured at 295 K: a = 7.224 Å, b = 8.864 Å, c = 14.052 Å, α = 100.79°, β = 103.31° and γ = 101.00° (Anuradha et al., Acta Crystallographica E, 2008; COD 2220025). The relaxed volume is 7.4% smaller. In the measured cell, the relaxed fractional coordinates put every atom but H within 0.19 Å of its measured place, and every H within 0.40 Å. A measured place of H is often rough, above all where it was found with X-rays, which hardly see H and put it too near the atom that it is bonded to."], "notes_on_the_results": {"notes": ["DFT reaches this structure both by itself and after a learned potential has taken the relaxation's first steps. No distortion of lower symmetry was looked for, except any that an order of spins or orbitals brings, so the crystal may be unstable against one.", "Its volume ends 7% smaller than in the measured structure from which it began. The calculation leaves out thermal and zero-point expansion.", "The strongest bonds, judged by their lengths, form separate C₁₆H₁₃ON₂SCl₂F groups, and the shortest contact between those is H–H at 2.34 Å. Between atoms other than H it is C–F at 3.04 Å.", "The formation energy is relative to graphite, H₂ molecules, O₂ molecules, N₂ molecules, orthorhombic S₈, Cl₂ molecules and F₂ molecules.", "No moments survive from a start with parallel spins.", "The band gap is indirect, from the zone-boundary point k = (0.5, 0, −0.5) to the zone-boundary point k = (−0.5, 0.5, 0.5). The least direct gap lies at a point near k = (0.37, 0.19, −0.28). Here k is in the reciprocal axes of the conventional cell."]}, "run_times": {"relaxation_and_ground_state": ["The learned potential PET-MAD, first guess at the structure, which DFT may not use (72 atoms): 35 s on 4 vCPUs (Intel Xeon).", "r²SCAN+rVV10 single point, 2 runs (72 atoms, 18 k-points, spin-polarised): 33 to 44 s each on 16 vCPUs (Intel Xeon).", "r²SCAN+rVV10 relaxation, 5 runs (72 atoms): from 23 s (18 k-points, 2 steps) to 2.6 min (18 k-points, 15 steps) on 16 vCPUs (Intel Xeon), summing to 5.6 min.", "r²SCAN+rVV10 single point with band energies, 2 runs (72 atoms, 18 k-points): 59 s (bands at 66 k-points) and 70 s (bands at 61 k-points) on 16 vCPUs (Intel Xeon).", "Together these used 2.4 vCPU-hours."]}}